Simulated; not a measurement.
{"subject": "A step of wet etching: the B–O bond of B(OH)₂–OSi(OH)₃, attacked in water by HF₂⁻, with no further water molecules", "context": "The cluster is a free molecule that stands for one site of borosilicate glass, with no lattice to hold it. The etchant is met in buffered and dilute HF. Clusters and etchants are crossed systematically, so this needn't be a workable etch, and one step's rate isn't a film's etch rate.", "cluster_smiles": "O[Si](O)(O)[O:2][B:1](O)O", "etchant_smiles": "[F-:3].F", "numbered_atoms": "1 is the centre, 2 leaves it, and 3 or an atom like it attacks. Protons on N, O, S and halogens are free to move, so the names are of the starting forms.", "total_charge": -1, "method": {"search": "A learned potential (OrbMol-v2), with a correction for the solvent that we fitted to DFT, searched at random for the complexes, intermediates and saddles, with protons passing directly or by way of the other molecules. It kept only paths on which the named etchant breaks the named bond, though a water may bind the centre too, and which leave the cluster's other bonds whole. So an attack by another of the molecules, on another bond or on a capping group may be faster. Most of that search ran on a quicker network that we taught to copy the potential, which then refined the lowest. All structures are closed shells, so no path by way of radicals, or of the solid's own electrons and holes, was searched.", "structures_and_vibrations": "B3LYP-D4 in PySCF, in a C-PCM continuum of water with SMD's radii (but at least 2 Å for metals), then converged the lowest candidates, followed each saddle downhill to both its ends by relaxations in short steps, and gave the vibrations, by differences of its forces. Its basis is def2-SVP on H to F, and def2-TZVP on heavier atoms without the main groups' f functions, with diffuse functions on N, chalcogens and halogens. Every structure, vibration and energy here is from DFT or beyond. ", "energies": "Final energies are single points by PySCF, in the def2-TZVPD basis with density fitting, in SMD's continuum of water at 25 °C, with SMD18's radii for Br and I and at least 2 Å for each metal. Elements past Kr have def2's scalar-relativistic core potentials, and there is no other relativity, no spin–orbit coupling and no counterpoise correction. The second continuum is C-PCM, with 1.2 times the van der Waals radii (1.32 Å for H, and at least 2.4 Å for metals) and no surface tensions. The values in a vacuum are on the same structures. There most ions with two or more negative charges don't bind their last electrons, which only the basis holds in. CCSD(T) is a composite estimate of its basis limit in a vacuum, with ωB97M-V's solvation energy added: Hartree–Fock in quadruple zeta, MP2's correlation extrapolated from triple and quadruple zeta (both by PySCF), and Psi4's DLPNO-CCSD(T) less its local MP2 in triple zeta, with its normal cut-offs, but for a tight one on pairs and looser ones on triples. The bases are jun-cc-pV(n+d)Z for H, B to F and Al to Cl, cc-pwCVnZ for the d block, and aug-cc-pwCVnZ less its highest diffuse shell for the heavier p block, with core potentials from Cu on. The d block's outer cores and the heavier p block's d shells are correlated, and other cores are frozen. On 14 small reactions of ours, the local approximation was 0.014 eV (0.6% of their mean size) from canonical CCSD(T) on average, and at most 0.04 eV (3%), and bound every complex a little too weakly.", "charges_and_bond_orders": "Charges, Wiberg's bond orders (both in intrinsic atomic orbitals) and frontier levels are ωB97M-V's in SMD. Atoms are numbered by their lines in that point's own structure, and angles are in degrees.", "free_energies": "A free energy adds to each method's energy the zero-point and thermal terms of a rigid rotor and harmonic oscillator, with Grimme's free-rotor entropy for soft modes, at 1 mol/L. Each state is the lowest arrangement that was found for it, with no symmetry number or entropy of conformers, so values are for one bond. Changes of conformer and of hydrogen bonds, the moves of protons away from an intermediate's centre or within the reactants' and products' complexes, and a metal's uptake of water are all taken to be fast.", "barriers_and_rates": "The barrier is the largest rise in free energy along the path, from the separate reactants, their complex, or any intermediate that is reached before that rise's top. B3LYP-D4, with estimated thermal terms, judges which minima off the path are so reached. But where such a minimum seemed deep enough to raise the barrier, and its way in lay within about 30 kJ/mol of that top, ωB97M-V at 25 °C settles it for all methods. Every method's barrier is along the path that is lowest by ωB97M-V, which needn't be its own lowest. Rates are Eyring's, with no tunnelling or recrossing. The continuum is that of pure water at 25 °C at every temperature, which is a rough stand-in for a hot or concentrated bath, and its own entropy is counted in the energy. Bringing molecules together costs a gas's entropy here, so a barrier from the separate reactants probably grows too fast with temperature, by roughly 15 kJ/mol in 100 K, and these rates give no reliable activation energy."}, "known_errors": "These calculations missed their check against measurements, in every method. On 31 measured rates of molecules in water, ωB97M-V's barriers are 13 kJ/mol (17%) off on average, which is over a hundredfold in rate. It orders 49 of 53 clearly different pairs of molecules' rates rightly, but its differences are about as far off as the measured ones are large. Against 19 etch rates of Si, Ge and their compounds, each taken as one site's barrier, it's 27 kJ/mol (30%) off, and orders only 16 of 21 clear pairs rightly, so it doesn't predict selectivities. Its 22 activation energies are 30 kJ/mol (51%) too low on average. No molecule tested an oxidation, fluoride's attack on Si, or any bond of Si or Ge but Si–O, and nothing tested HfO₂, ZrO₂, a low-k film or any III–V compound but AlN. For four reactions of fluoroborates, ωB97M-V's barriers are 16 kJ/mol (17%) off on average. The continuum alone hydrates a small ion too weakly, so with few waters the separate reactants lie too high, by tens of kJ/mol where there are none, and the levels above them are too low. The barrier can still be much higher, with so little water to carry a proton or hydrate the group that leaves. In our own tests, three new searches in place of the one, with an earlier and less thorough way of following them up, moved 102 barriers by 4 kJ/mol (6%) on average, 13 of them by over 10, and by at most 26. Converging and vibrating the structures again in a triple-zeta basis on every atom moved 21 smaller cases' barriers by 1.2 kJ/mol (1.4%) on average, and by at most 4. The forces leave out the grid's response. Adding it, on a finer grid, moved 34 structures' free energies by 0.3 kJ/mol on average (0.4% of a typical barrier), and by at most 3.", "separate_reactants": {"about": "The zero of every level is the cluster alone at 1 mol/L, and the etchant together with its waters at 1 mol/L, each in the continuum.", "cluster": {"centre": "B2", "centre's_charge": 0.99, "centre's_neighbours": [{"atoms": "B2–O4", "group": "O(Si), which leaves", "length_ang": 1.375, "bond_order": 0.94, "charge": -0.89, "hydrogen_bonds_accepted": 0}, {"atoms": "B2–O1", "group": "OH", "length_ang": 1.367, "bond_order": 1.01, "charge": -0.75, "hydrogen_bonds_accepted": 0, "angle_from_the_leaving_atom": 121}, {"atoms": "B2–O3", "group": "OH", "length_ang": 1.369, "bond_order": 1.0, "charge": -0.75, "hydrogen_bonds_accepted": 0, "angle_from_the_leaving_atom": 119}], "highest_filled_eV": -11.565, "lowest_empty_eV": 0.49}, "etchant_with_its_waters": {"molecules": "HF₂⁻", "highest_filled_eV": -11.583}}, "mechanism": "associative: the centre takes a new group, and the bond breaks afterwards", "lowest_path_found": [{"point": "the reactants' complex", "molecules": "BSiH₅O₆ + HF₂⁻", "free_energy_at_25_C_kJ_per_mol": {"ωB97M-V": -11.1, "PBE0-D3(BJ)": -12.6, "r²SCAN-D4": -19.7, "LC-ωPBE-D3(BJ)": -4.1, "CCSD(T)": -11.2, "ωB97M-V in C-PCM": -10.8}, "energy_without_thermal_terms_by_ωB97M-V_kJ_per_mol": -60.1, "centre": "B6", "centre's_charge": 0.98, "centre's_neighbours": [{"atoms": "B6–O5", "group": "O(Si), which leaves", "length_ang": 1.375, "bond_order": 0.94, "charge": -0.89, "hydrogen_bonds_accepted": 0}, {"atoms": "B6–O7", "group": "OH", "length_ang": 1.362, "bond_order": 1.04, "charge": -0.77, "hydrogen_bonds_accepted": 0, "angle_from_the_leaving_atom": 125}, {"atoms": "B6–O8", "group": "OH", "length_ang": 1.376, "bond_order": 0.99, "charge": -0.75, "hydrogen_bonds_accepted": 0, "angle_from_the_leaving_atom": 119}]}, {"point": "saddle 1", "what": "Between the two ends of its descents, B6–F9 forms and H16 moves from F9 to F10.", "unstable_mode_per_cm": "276i", "that_mode_mostly_changes": ["B6–F9", "F9–H16"], "free_energy_at_25_C_kJ_per_mol": {"ωB97M-V": 18.6, "PBE0-D3(BJ)": 23.9, "r²SCAN-D4": 14.3, "LC-ωPBE-D3(BJ)": 27.9, "CCSD(T)": 21.2, "ωB97M-V in C-PCM": 22.4}, "energy_without_thermal_terms_by_ωB97M-V_kJ_per_mol": -27.4, "centre": "B6", "centre's_charge": 0.94, "centre's_neighbours": [{"atoms": "B6–O5", "group": "O(Si), which leaves", "length_ang": 1.415, "bond_order": 0.85, "charge": -0.91, "hydrogen_bonds_accepted": 0}, {"atoms": "B6–O7", "group": "OH", "length_ang": 1.397, "bond_order": 0.93, "charge": -0.78, "hydrogen_bonds_accepted": 0, "angle_from_the_leaving_atom": 120}, {"atoms": "B6–O8", "group": "OH", "length_ang": 1.397, "bond_order": 0.93, "charge": -0.78, "hydrogen_bonds_accepted": 0, "angle_from_the_leaving_atom": 117}, {"atoms": "B6–F9", "group": "F", "length_ang": 1.884, "bond_order": 0.3, "charge": -0.56, "hydrogen_bonds_accepted": 1, "angle_from_the_leaving_atom": 99}], "other_changing_bonds": [{"atoms": "F9–H16", "length_ang": 1.235, "bond_order": 0.33}, {"atoms": "F10–H16", "length_ang": 1.067, "bond_order": 0.48}]}, {"point": "intermediate 1", "what": "an adduct", "molecules": "BSiH₅O₆F⁻ + HF", "free_energy_at_25_C_kJ_per_mol": {"ωB97M-V": -12.8, "PBE0-D3(BJ)": -10.3, "r²SCAN-D4": -17.8, "LC-ωPBE-D3(BJ)": -6.7, "CCSD(T)": -13.8, "ωB97M-V in C-PCM": -10.3}, "energy_without_thermal_terms_by_ωB97M-V_kJ_per_mol": -62.2, "centre": "B6", "centre's_charge": 0.96, "centre's_neighbours": [{"atoms": "B6–O5", "group": "O(Si), which leaves", "length_ang": 1.449, "bond_order": 0.8, "charge": -0.92, "hydrogen_bonds_accepted": 0}, {"atoms": "B6–O7", "group": "OH", "length_ang": 1.506, "bond_order": 0.68, "charge": -0.71, "hydrogen_bonds_accepted": 1, "angle_from_the_leaving_atom": 108}, {"atoms": "B6–O8", "group": "OH", "length_ang": 1.457, "bond_order": 0.8, "charge": -0.8, "hydrogen_bonds_accepted": 1, "angle_from_the_leaving_atom": 110}, {"atoms": "B6–F9", "group": "F", "length_ang": 1.434, "bond_order": 0.7, "charge": -0.53, "hydrogen_bonds_accepted": 0, "angle_from_the_leaving_atom": 110}]}, {"point": "saddle 2", "what": "Between the two ends of its descents, B6–O5 breaks and H16 moves from F10 to O5.", "unstable_mode_per_cm": "154i", "that_mode_mostly_changes": ["O5–B6", "F10–H16", "O5–H16"], "free_energy_at_25_C_kJ_per_mol": {"ωB97M-V": 42.8, "PBE0-D3(BJ)": 47.8, "r²SCAN-D4": 37.3, "LC-ωPBE-D3(BJ)": 52.9, "CCSD(T)": 45.6, "ωB97M-V in C-PCM": 45.5}, "energy_without_thermal_terms_by_ωB97M-V_kJ_per_mol": 1.4, "centre": "B6", "centre's_charge": 1.02, "centre's_neighbours": [{"atoms": "B6–O5", "group": "OH(Si), which leaves", "length_ang": 2.241, "bond_order": 0.18, "charge": -0.96, "hydrogen_bonds_accepted": 0}, {"atoms": "B6–O7", "group": "OH", "length_ang": 1.377, "bond_order": 0.95, "charge": -0.74, "hydrogen_bonds_accepted": 1, "angle_from_the_leaving_atom": 98}, {"atoms": "B6–O8", "group": "OH", "length_ang": 1.37, "bond_order": 0.98, "charge": -0.75, "hydrogen_bonds_accepted": 0, "angle_from_the_leaving_atom": 99}, {"atoms": "B6–F9", "group": "F", "length_ang": 1.362, "bond_order": 0.82, "charge": -0.46, "hydrogen_bonds_accepted": 0, "angle_from_the_leaving_atom": 92}], "other_changing_bonds": [{"atoms": "O5–H16", "length_ang": 1.161, "bond_order": 0.47}, {"atoms": "F10–H16", "length_ang": 1.188, "bond_order": 0.36}]}, {"point": "the products' complex", "molecules": "SiH₄O₄ + BH₂O₂F₂⁻", "free_energy_at_25_C_kJ_per_mol": {"ωB97M-V": -31.1, "PBE0-D3(BJ)": -25.2, "r²SCAN-D4": -33.3, "LC-ωPBE-D3(BJ)": -20.6, "CCSD(T)": -34.1, "ωB97M-V in C-PCM": -27.6}, "energy_without_thermal_terms_by_ωB97M-V_kJ_per_mol": -87.0, "centre": "B6", "centre's_charge": 1.01, "centre's_neighbours": [{"atoms": "B6–O5", "group": "OH(Si), which leaves", "length_ang": 3.509, "bond_order": 0, "charge": -0.95, "hydrogen_bonds_accepted": 0}, {"atoms": "B6–O7", "group": "OH", "length_ang": 1.449, "bond_order": 0.8, "charge": -0.78, "hydrogen_bonds_accepted": 1}, {"atoms": "B6–O8", "group": "OH", "length_ang": 1.448, "bond_order": 0.8, "charge": -0.78, "hydrogen_bonds_accepted": 1}, {"atoms": "B6–F9", "group": "F", "length_ang": 1.464, "bond_order": 0.65, "charge": -0.53, "hydrogen_bonds_accepted": 1}, {"atoms": "B6–F10", "group": "F", "length_ang": 1.427, "bond_order": 0.71, "charge": -0.53, "hydrogen_bonds_accepted": 0}]}], "barrier": {"at_25_C_kJ_per_mol": {"ωB97M-V": 55.5, "PBE0-D3(BJ)": 60.4, "r²SCAN-D4": 57.0, "LC-ωPBE-D3(BJ)": 59.5, "CCSD(T)": 59.4, "ωB97M-V in C-PCM": 56.3}, "range_over_the_methods_kJ_per_mol": 4.9, "that_range_as_percent_of_ωB97M-V's_barrier": 9, "by_ωB97M-V_it_runs": "from intermediate 1 to saddle 2", "its_parts_by_ωB97M-V_kJ_per_mol": {"energy_in_a_vacuum": 94.7, "the_continuum": -31.1, "zero_point_energy": -6.1, "thermal_enthalpy": 1.2, "minus_T_times_entropy": -3.2}, "the_same_rise_by_the_structures'_B3LYP-D4_kJ_per_mol": 49.3}, "rates": [{"celsius": 25, "barrier_by_ωB97M-V_kJ_per_mol": 55.5, "log10_of_the_rate_per_second_with_1_mol_per_L_of_etchant": {"ωB97M-V": 3.1, "PBE0-D3(BJ)": 2.2, "r²SCAN-D4": 2.8, "LC-ωPBE-D3(BJ)": 2.4, "CCSD(T)": 2.4, "ωB97M-V in C-PCM": 2.9}, "log10_of_the_dilute_rate_constant_from_the_separate_reactants_by_ωB97M-V_L_per_mol_s": 5.3}, {"celsius": 80, "barrier_by_ωB97M-V_kJ_per_mol": 55.2, "log10_of_the_rate_per_second_with_1_mol_per_L_of_etchant": {"ωB97M-V": 4.7, "PBE0-D3(BJ)": 3.9, "r²SCAN-D4": 4.4, "LC-ωPBE-D3(BJ)": 4.0, "CCSD(T)": 4.1, "ωB97M-V in C-PCM": 4.5}}], "net_reaction": {"about": "That bond's reaction with the neutral reagent, between separate molecules in the continuum with no explicit water, each at 1 mol/L but for water, which is pure. Against eight measured equilibria, ωB97M-V's net reactions are 28 kJ/mol (109%) too favourable for the four in which HF replaces a borate's OH, and 6 (47%) off on average for the rest. Against the NBS tables (Wagman et al., J. Phys. Chem. Ref. Data 11, Suppl. 2, 1982), ωB97M-V in SMD hydrates a lone HF 14 kJ/mol (43%) too weakly, and a water 4 kJ/mol (16%) too strongly, which by itself makes the side with HF too high.", "smiles": "F + OB(O)O[Si](O)(O)O >> OB(O)F + O[Si](O)(O)O", "free_energy_at_25_C_kJ_per_mol": {"ωB97M-V": -24.8, "PBE0-D3(BJ)": -24.6, "r²SCAN-D4": -27.4, "LC-ωPBE-D3(BJ)": -23.5, "CCSD(T)": -23.3, "ωB97M-V in C-PCM": -20.8}, "energy_without_thermal_terms_by_ωB97M-V_kJ_per_mol": -15.8}, "other_saddles_or_held_points": {"about": "These are the structures' own B3LYP-D4 energies, with no thermal terms, above the reactants' complex. None is on the paths above.", "list": [{"between": ["the products' complex", "an adduct"], "is_a_saddle": true, "energy_kJ_per_mol": 76.9, "changing_bonds_ang": ["O–B 1.86"]}, {"between": ["intermediate 1", "an adduct"], "is_a_saddle": true, "energy_kJ_per_mol": 81.4, "changing_bonds_ang": ["O–H 1.23", "F–H 1.12", "F–H 2.55"]}]}, "starts_in_the_search": 9296, "series": ["B–OSi(OH)₃, with OH or F on the centre, in which what changes is the number of F groups on the centre", "B(OH)₂ bound to a bridge, in which what changes is the group that leaves", "B(OH)₂–OSi(OH)₃ with each etchant"], "structures_ang": {"the separate cluster": ["O 2.422 1.452 0.560", "B 1.533 0.458 0.258", "O 1.956 -0.838 0.142", "O 0.203 0.745 0.060", "Si -1.135 -0.137 -0.262", "O -1.400 -1.011 1.094", "O -0.992 -1.056 -1.603", "O -2.360 0.864 -0.652", "H 2.009 2.328 0.617", "H 2.907 -0.954 0.293", "H -2.158 -1.614 1.121", "H -0.351 -1.783 -1.606", "H -2.633 1.546 -0.021"], "the reactants' complex": ["O 1.168 -0.834 -1.251", "Si 1.126 0.512 -0.326", "O 1.559 0.209 1.219", "O 2.131 1.638 -0.943", "O -0.346 1.213 -0.388", "B -1.697 0.980 -0.291", "O -2.264 -0.246 -0.112", "O -2.565 2.044 -0.379", "F -0.623 -2.307 0.036", "F 0.458 -2.128 2.067", "H 0.557 -1.547 -0.943", "H 1.223 -0.613 1.643", "H 3.085 1.469 -0.927", "H -1.649 -1.018 -0.058", "H -2.106 2.888 -0.504", "H -0.059 -2.261 1.157"], "saddle 1": ["O -1.769 1.294 1.793", "Si -0.648 0.315 1.117", "O -1.189 -1.231 0.948", "O 0.614 0.445 2.139", "O -0.268 0.771 -0.391", "B -0.018 0.109 -1.616", "O -0.633 -1.117 -1.881", "O 0.161 0.907 -2.749", "F 1.757 -0.439 -1.300", "F 2.723 -0.489 0.788", "H -2.656 1.320 1.403", "H -1.424 -1.752 1.730", "H 1.471 0.110 1.787", "H -0.900 -1.562 -1.060", "H 0.496 1.786 -2.524", "H 2.282 -0.467 -0.183"], "intermediate 1": ["O -1.623 1.404 -0.161", "Si -0.142 1.469 0.556", "O -0.199 1.032 2.134", "O 0.364 3.024 0.642", "O 0.873 0.531 -0.292", "B 0.645 -0.690 -1.037", "O 0.826 -1.848 -0.092", "O -0.679 -0.670 -1.643", "F 1.654 -0.830 -2.047", "F -0.157 -1.680 2.058", "H -1.654 0.661 -0.806", "H -0.221 0.061 2.282", "H 0.333 3.555 -0.167", "H 0.652 -2.707 -0.507", "H -0.944 -1.526 -2.005", "H 0.273 -1.785 1.086"], "saddle 2": ["O 0.563 2.248 -0.231", "Si -0.430 1.060 -0.801", "O -1.678 1.970 -1.369", "O 0.256 0.268 -2.074", "O -0.813 -0.033 0.315", "B 0.864 -1.475 0.681", "O 0.891 -2.056 -0.567", "O 1.853 -0.569 0.960", "F 0.192 -2.090 1.693", "F -1.885 0.539 2.326", "H 1.330 1.939 0.276", "H -2.387 1.513 -1.844", "H 0.571 -0.628 -1.841", "H 0.209 -2.733 -0.690", "H 1.804 -0.213 1.859", "H -1.338 0.260 1.308"], "the products' complex": ["O -1.335 -0.563 1.464", "Si -0.045 0.433 1.689", "O -0.206 1.817 0.834", "O -0.016 0.898 3.253", "O 1.347 -0.342 1.312", "B -0.008 -0.429 -1.923", "O 1.247 -0.851 -1.337", "O -0.125 1.005 -1.753", "F -1.122 -1.107 -1.259", "F -0.105 -0.808 -3.296", "H -1.429 -0.899 0.550", "H -0.181 1.661 -0.147", "H 0.074 0.226 3.944", "H 1.401 -1.795 -1.486", "H 1.421 -0.590 0.351", "H -0.917 1.345 -2.195"]}, "run_times": ["search by a learned potential (OrbMol-v2) plus a model of solvation, 2 runs (13 to 16 atoms): 172 to 821 s each on 16 vCPUs (AMD EPYC).", "convergence of saddles, with the descents to their ends, by B3LYP-D4 in C-PCM water, in PySCF, 4 runs (16 atoms): 323 to 514 s each on 8 vCPUs (AMD EPYC, Intel Xeon).", "relaxation of the lowest candidates by B3LYP-D4 in C-PCM water, in PySCF, 3 runs (16 atoms): 168 to 197 s each on 8 vCPUs (AMD EPYC, Intel Xeon).", "vibrations by B3LYP-D4 in C-PCM water, in PySCF, 6 runs (13 to 16 atoms): 165 to 249 s each on 16 vCPUs (AMD EPYC, Intel Xeon).", "def2-TZVPD single points in PySCF, in four functionals in SMD water, and in ωB97M-V also in C-PCM and a vacuum, 12 runs (2 to 16 atoms): 11 to 362 s each on 4 vCPUs (AMD EPYC, Intel Xeon).", "relaxation of the lowest candidates by B3LYP-D4 in C-PCM water, in PySCF, 6 runs (2 to 13 atoms): 12 to 233 s each on 4 vCPUs (AMD EPYC).", "search by a learned potential (OrbMol-v2) plus a model of solvation, 4 runs (2 to 9 atoms): 11 to 208 s each on 4 vCPUs (AMD EPYC).", "vibrations by B3LYP-D4 in C-PCM water, in PySCF, 4 runs (2 to 9 atoms): 6 to 62 s each on 4 vCPUs (AMD EPYC)."]}